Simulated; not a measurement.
{"formula": "ScCoRhSi2", "space_group": "I-4m2", "property": "relaxed structure and formation energy", "method": {"name": "r²SCAN", "program": "dft", "known_error": "On alloys and other crystals with few anions or none in our tests, it missed measured formation enthalpies by 0.05 eV per atom and volumes by 1.5% on average. Its competing phases and elements may have used any of our builds. Put on one zero, their energies agreed within 0.13 meV per atom in nine of ten, but about one magnetic run in fifty ended in another state."}, "notes": ["A learned potential took the relaxation's first steps, and DFT finished it. No distortion of lower symmetry was looked for, except any that an order of spins or orbitals brings, so the crystal may be unstable against one.", "The hull is built from a list of measured and predicted phases of these elements, in the same method. Most of those were relaxed by a learned potential and then loosely by DFT, which in a few left the potential's cell as it was.", "In our tests the cohesive energies of 22 transition metals missed by 0.4 eV per atom on average, and a compound carries its elements' errors in proportion.", "The states at the Fermi level are averaged over about 0.1 eV.", "The formation energy is relative to hcp Sc (ferromagnetic in r²SCAN, unlike the real metal; the moments lower that metal by about 40 meV per Sc atom), ferromagnetic fcc Co (lower in r²SCAN than its usual form), fcc Rh and diamond Si.", "Our list of phases has no other structure of this formula, so none was compared.", "r²SCAN puts the magnetic metals Cr, Fe and Co too low in energy beside many of their compounds, so one that has been made can seem unstable, most of all where that element is among its competing phases. In our tests, the formation energies of CoSb, Co₂P, Zr₂Co, HfCo₂, FeGe, FeSi and Cr₃Si lay about 0.1 to 0.2 eV per atom above measured ones, but those of Pt's alloys with Cr or Fe (CrPt₃, FePt, FePt₃ and Fe₃Pt) lay about as far below."], "structure": {"cell": {"a": 3.859, "c": 9.705}, "sites": [["Sc", "2a", 0, 0, 0], ["Co", "2c", 0, 0.5, 0.25], ["Rh", "2d", 0, 0.5, 0.75], ["Si", "4e", 0, 0, 0.3787]], "relaxed_in": "r²SCAN", "before_relaxation": {"source": "a calculated one from the Open Quantum Materials Database", "space_group": "I-4m2", "cell": {"a": 3.885, "c": 9.772}, "sites": [["Sc", "2a", 0, 0, 0], ["Co", "2c", 0, 0.5, 0.25], ["Rh", "2d", 0, 0.5, 0.75], ["Si", "4e", 0, 0, 0.3796]]}}, "values": {"formation_energy_eV_per_atom": -0.881, "energy_above_hull_meV_per_atom": 23, "cohesive_energy_eV_per_atom": 5.59, "band_gap_eV": 0.0, "states_at_fermi_level_per_eV_per_atom": 0.45, "unenhanced_sommerfeld_coefficient_mJ_per_K2_per_mol_of_atoms": 1.07, "density_g_per_cm3": 6.04, "volume_Å3_per_atom": 14.46, "magnetic_order": "none", "dimensions_of_bonding": 3, "is_polar": false, "nearest_neighbours_Å": {"Co–Si": 2.3, "Rh–Si": 2.3, "Sc–Si": 2.97}, "neighbours": {"Sc": "8 Si at 2.97 Å, 4 Co at 3.10 Å and 4 Rh at 3.10 Å", "Co": "4 Si at 2.30 Å, 4 Rh at 2.73 Å and 4 Sc at 3.10 Å [distorted cuboctahedron]", "Rh": "4 Si at 2.30 Å, 4 Co at 2.73 Å and 4 Sc at 3.10 Å [distorted cuboctahedron]", "Si": "2 Co at 2.30 Å, 2 Rh at 2.30 Å, 1 Si at 2.35 Å and 4 Sc at 2.97 Å"}, "shortest_distances_of_other_pairs_Å": {"Sc–Sc": 3.86, "Co–Co": 3.86, "Rh–Rh": 3.86}, "lowest_mixture_of_other_formulas": [{"formula": "ScCo2Si2", "space_group": "I4/mmm", "share_of_atoms": 0.5, "formation_energy_eV_per_atom": -0.72, "structure_is_from": "the Materials Project"}, {"formula": "ScRh2Si2", "space_group": "I4/mmm", "share_of_atoms": 0.5, "formation_energy_eV_per_atom": -1.088, "structure_is_by_analogy": true}], "energy_above_that_mixture_meV_per_atom": 23}, "notes_on_the_results": {"notes": ["No lower state came from starting with parallel or opposed spins."]}, "run_times": {"relaxation_and_ground_state": ["The learned potential PET-OMat, first guess at the structure, which DFT may not use (5 atoms): 7 s on 4 vCPUs (AMD EPYC).", "r²SCAN single point, 9 runs: from 5 s (5 atoms, 512 k-points, light settings) to 20 s (10 atoms, 256 k-points, spin-polarised, light settings) on 4 vCPUs (AMD EPYC), summing to 85 s.", "r²SCAN single point (10 atoms, 288 k-points, spin-polarised, light settings): 50 s on 16 vCPUs (Intel Xeon).", "r²SCAN relaxation (5 atoms, 512 k-points, 6 steps): 10 s on 4 vCPUs (AMD EPYC).", "r²SCAN single point with band energies (5 atoms, 576 k-points, bands at 284 k-points): 16 s on 4 vCPUs (AMD EPYC).", "Together these used 21 vCPU-minutes."]}}